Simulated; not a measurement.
{"formula": "SrCu2P2", "space_group": "I4/mmm", "property": "relaxed structure and formation energy", "method": {"name": "r²SCAN", "program": "dft", "known_error": "On compounds other than oxides and halides in our tests, it missed measured formation enthalpies by 0.06 eV per atom and volumes by 1.6% on average. Its competing phases and elements may have used any of our builds. Put on one zero, their energies agreed within 0.13 meV per atom in nine of ten, but about one magnetic run in fifty ended in another state."}, "notes": ["A learned potential took the relaxation's first steps, and DFT finished it. No distortion of lower symmetry was looked for, except any that an order of spins or orbitals brings, so the crystal may be unstable against one.", "The hull is built from a list of measured and predicted phases of these elements, in the same method. Most of those were relaxed by a learned potential and then loosely by DFT, which in a few left the potential's cell as it was.", "In our tests the cohesive energies of 22 transition metals missed by 0.4 eV per atom on average, and a compound carries its elements' errors in proportion.", "The states at the Fermi level are averaged over about 0.1 eV.", "The formation energy is relative to fcc Sr (ferromagnetic in r²SCAN, unlike the real metal; the moments lower that metal by about 8 meV per Sr atom), fcc Cu and black P (measured enthalpies usually start from red P or else from white P, which lies higher)."], "caution": "Some of these results are doubtful; see the notes after them.", "values": {"formation_energy_eV_per_atom": -0.64, "energy_above_hull_meV_per_atom": 23, "cohesive_energy_eV_per_atom": 3.91, "band_gap_eV": 0.0, "states_at_fermi_level_per_eV_per_atom": 0.21, "unenhanced_sommerfeld_coefficient_mJ_per_K2_per_mol_of_atoms": 0.49, "density_g_per_cm3": 5.53, "volume_Å3_per_atom": 16.63, "magnetic_order": "none", "dimensions_of_bonding": 3, "is_polar": false, "nearest_neighbours_Å": {"P–P": 2.39, "Cu–P": 2.41, "Sr–P": 3.15}, "neighbours": {"Sr": "8 P at 3.15 Å [2 more P at 3.68 Å]", "Cu": "4 P at 2.41 Å and 4 Cu at 2.92 Å [CuP₄ tetrahedron, angles 105 to 118°]", "P": "1 P at 2.39 Å, 4 Cu at 2.41 Å and 4 Sr at 3.15 Å"}, "shortest_distances_of_other_pairs_Å": {"Sr–Cu": 3.2}, "lowest_mixture_of_other_formulas": [{"formula": "Sr2Cu3P4", "space_group": "Ibam", "share_of_atoms": 0.6, "formation_energy_eV_per_atom": -0.734, "structure_is_by_analogy": true}, {"formula": "SrCu3P2", "space_group": "C2/m", "share_of_atoms": 0.4, "formation_energy_eV_per_atom": -0.556, "structure_is_from": "Alexandria"}], "energy_above_that_mixture_meV_per_atom": 23}, "structure": {"cell": {"a": 4.129, "c": 9.754}, "sites": [["Sr", "2a", 0, 0, 0], ["Cu", "4d", 0, 0.5, 0.25], ["P", "4e", 0, 0, 0.3775]], "relaxed_in": "r²SCAN", "before_relaxation": {"source": "a calculated one from the Open Quantum Materials Database", "space_group": "I4/mmm", "cell": {"a": 4.139, "c": 9.674}, "sites": [["Sr", "2a", 0, 0, 0], ["Cu", "4d", 0, 0.5, 0.25], ["P", "4e", 0, 0, 0.3785]]}}, "notes_on_the_results": {"notes": ["Through its 8 P, Sr shares faces with 4 Sr, edges with 4 Sr and 8 Cu, and corners with 16 Cu. Through its 4 P, Cu shares edges with 4 Sr and 4 Cu, and corners with 8 Sr and 4 Cu (Cu–P–Cu 118°).", "Learned potentials relaxed some other structures of this formula and put them higher, and DFT didn't calculate them, so one may still be lower. The nearest is in space group P4/nmm, and is estimated to lie about 25 meV per atom higher.", "The relaxed crystal is itself among the listed phases, one built by analogy with a form of SrCu₂As₂.", "No lower state came from starting with parallel spins.", "Its electrons could fill whole bands, but these overlap the next by at least 0.75 eV."]}, "run_times": {"relaxation_and_ground_state": ["The learned potential PET-MAD, first guess at the structure, which DFT may not use (5 atoms): 13 s on 4 vCPUs (AMD EPYC).", "r²SCAN single point, 5 runs (5 atoms): from 6 s (400 k-points, light settings) to 9 s (1,125 k-points) on 4 vCPUs (AMD EPYC), summing to 37 s.", "r²SCAN relaxation (5 atoms, 512 k-points, 5 steps): 10 s on 4 vCPUs (AMD EPYC).", "r²SCAN single point with band energies, 3 runs (5 atoms, 512 k-points): from 7 s (bands at 13 k-points) to 16 s (bands at 284 k-points) on 4 vCPUs (AMD EPYC), summing to 31 s.", "r²SCAN single point with band energies (5 atoms, 512 k-points, bands at 749 k-points): 7 s on 16 vCPUs (AMD EPYC).", "Together these used 7.9 vCPU-minutes."]}}